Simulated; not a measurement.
{"formula": "C18H12O14Y2", "space_group": "P-1", "property": "electric field gradients and quadrupole couplings", "method": {"name": "r²SCAN+rVV10", "program": "dft", "known_error": "In our tests on 74 crystals, 83 quadrupole couplings of various elements lay typically 10% from the measured ones, and within 25% four times in five, though small ones can be far off."}, "notes": ["The gradients are for atoms at rest. Vzz is the tensor's principal value of largest size. A coupling is the size of eQVzz/h, for the isotope's tabulated quadrupole moment Q (Stone, IAEA, INDC(NDS)-0833, 2021). A site's number counts its element's sites in the structure's order.", "Our tests had no ²H. Where water or a CH₃, NH₃ or NH₄ group turns, a measured coupling is an average, and can be far smaller.", "The remaining notes are on the crystal's structure and ground state.", "The gap in r²SCAN+rVV10 is typically 20 to 30% too narrow, by our tests."], "caution": "Some of these results are doubtful; see the notes after them.", "structure": {"cell": {"a": 7.03, "b": 7.503, "c": 10.121, "alpha": 75.05, "beta": 72, "gamma": 88.06}, "sites": [["Y", "2i", 0.1866, 0.2838, 0.4867], ["H", "2i", 0.2239, 0.4136, 0.1503], ["H", "2i", 0.1907, 0.8002, 0.0879], ["H", "2i", 0.337, 0.3908, 0.8992], ["H", "2i", 0.279, 0.6618, 0.3275], ["H", "2i", 0.439, 0.8048, 0.8514], ["H", "2i", 0.4937, 0.587, 0.3288], ["C", "2i", 0.0646, 0.4895, 0.8577], ["C", "2i", 0.1284, 0.4646, 0.7098], ["C", "2i", 0.1258, 0.4498, 0.0847], ["C", "2i", 0.1897, 0.4386, 0.9434], ["C", "2i", 0.2133, 0.9885, 0.2761], ["C", "2i", 0.327, 0.8864, 0.0491], ["C", "2i", 0.3607, 0.9969, 0.1323], ["C", "2i", 0.4186, 0.9287, 0.5568], ["C", "2i", 0.4656, 0.8888, 0.9171], ["O", "2i", 0.0343, 0.5334, 0.6213], ["O", "2i", 0.1152, 0.8358, 0.3443], ["O", "2i", 0.1974, 0.1278, 0.324], ["O", "2i", 0.2497, 0.9877, 0.6052], ["O", "2i", 0.2702, 0.3593, 0.6752], ["O", "2i", 0.3591, 0.5519, 0.3312], ["O", "2i", 0.4711, 0.7659, 0.5908]], "relaxed_in": "r²SCAN+rVV10", "starting_structure": "a measured one from the Crystallography Open Database"}, "values": {"sites": {"Y": {"Vzz_1e21_V_per_m2": -3.1, "asymmetry": 0.63}, "H1": {"Vzz_1e21_V_per_m2": 2.87, "asymmetry": 0.07, "isotope": "2H", "quadrupole_coupling_size_MHz": 0.198, "highest_NQR_line_MHz": 0.152}, "H2": {"Vzz_1e21_V_per_m2": 2.89, "asymmetry": 0.05, "isotope": "2H", "quadrupole_coupling_size_MHz": 0.2, "highest_NQR_line_MHz": 0.153}, "H3": {"Vzz_1e21_V_per_m2": 2.85, "asymmetry": 0.06, "isotope": "2H", "quadrupole_coupling_size_MHz": 0.197, "highest_NQR_line_MHz": 0.151}, "H4": {"Vzz_1e21_V_per_m2": 3.34, "asymmetry": 0.14, "isotope": "2H", "quadrupole_coupling_size_MHz": 0.231, "highest_NQR_line_MHz": 0.181}, "H5": {"Vzz_1e21_V_per_m2": 2.8, "asymmetry": 0.05, "isotope": "2H", "quadrupole_coupling_size_MHz": 0.193, "highest_NQR_line_MHz": 0.148}, "H6": {"Vzz_1e21_V_per_m2": 3.34, "asymmetry": 0.12, "isotope": "2H", "quadrupole_coupling_size_MHz": 0.231, "highest_NQR_line_MHz": 0.18}, "C1": {"Vzz_1e21_V_per_m2": 2.46, "asymmetry": 0.61}, "C2": {"Vzz_1e21_V_per_m2": 3.96, "asymmetry": 0.48}, "C3": {"Vzz_1e21_V_per_m2": 3.44, "asymmetry": 0.14}, "C4": {"Vzz_1e21_V_per_m2": 3.34, "asymmetry": 0.1}, "C5": {"Vzz_1e21_V_per_m2": 3.84, "asymmetry": 0.5}, "C6": {"Vzz_1e21_V_per_m2": 3.27, "asymmetry": 0.1}, "C7": {"Vzz_1e21_V_per_m2": 2.55, "asymmetry": 0.5}, "C8": {"Vzz_1e21_V_per_m2": 3.75, "asymmetry": 0.24}, "C9": {"Vzz_1e21_V_per_m2": 3.31, "asymmetry": 0.1}, "O1": {"Vzz_1e21_V_per_m2": -11.5, "asymmetry": 0.85, "Vzz_axis": "at 88° to its shortest bond (to C)", "isotope": "17O", "quadrupole_coupling_size_MHz": 7.15, "highest_NQR_line_MHz": 1.94}, "O2": {"Vzz_1e21_V_per_m2": -12.3, "asymmetry": 0.76, "Vzz_axis": "at 89° to its shortest bond (to C)", "isotope": "17O", "quadrupole_coupling_size_MHz": 7.6, "highest_NQR_line_MHz": 2.09}, "O3": {"Vzz_1e21_V_per_m2": -13.2, "asymmetry": 0.58, "Vzz_axis": "at 89° to its shortest bond (to C)", "isotope": "17O", "quadrupole_coupling_size_MHz": 8.19, "highest_NQR_line_MHz": 2.32}, "O4": {"Vzz_1e21_V_per_m2": -12.5, "asymmetry": 0.43, "Vzz_axis": "at 85° to its shortest bond (to C)", "isotope": "17O", "quadrupole_coupling_size_MHz": 7.75, "highest_NQR_line_MHz": 2.25}, "O5": {"Vzz_1e21_V_per_m2": -12.1, "asymmetry": 0.64, "Vzz_axis": "at 87° to its shortest bond (to C)", "isotope": "17O", "quadrupole_coupling_size_MHz": 7.5, "highest_NQR_line_MHz": 2.11}, "O6": {"Vzz_1e21_V_per_m2": -12.5, "asymmetry": 0.8, "Vzz_axis": "at 87° to the line to its nearest atom, an H", "isotope": "17O", "quadrupole_coupling_size_MHz": 7.76, "highest_NQR_line_MHz": 2.12}, "O7": {"Vzz_1e21_V_per_m2": -12.1, "asymmetry": 0.52, "Vzz_axis": "at 85° to its shortest bond (to C)", "isotope": "17O", "quadrupole_coupling_size_MHz": 7.48, "highest_NQR_line_MHz": 2.14}}}, "ground_state": {"method": "r²SCAN+rVV10", "program": "dft", "energy_above_hull_meV_per_atom": 135, "magnetic_order": "none"}, "notes_on_the_results": {"notes": ["By Löwdin's projections, O3's p orbital along the axis of Vzz holds 1.82 electrons, and the two across it 1.51 each on average; O4's p orbital along the axis of Vzz holds 1.80 electrons, and the two across it 1.50 each on average; O6's p orbital along the axis of Vzz holds 1.91 electrons, and the two across it 1.57 each on average. These counts move charge from anions to cations, so they compare only between sites with like neighbours, and to about 0.03 electron. In our tests such counts followed large changes of a gradient, but not always those of about 10%.", "Where the asymmetry is near 1, Vzz's sign and axis say little."]}, "run_times": {"this_property": ["r²SCAN+rVV10 single point with electric field gradients (46 atoms, 84 k-points): 27 s on 16 vCPUs (AMD EPYC).", "r²SCAN+rVV10 single point (46 atoms, 84 k-points): 37 s on 16 vCPUs (AMD EPYC).", "Together these used 17 vCPU-minutes."]}}